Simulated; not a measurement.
{"formula": "Zr3Zn11", "space_group": "Immm", "property": "plasma frequency and Fermi velocity", "method": {"name": "r²SCAN", "program": "The DFT code and BoltzTraP2 26.3.1", "known_error": "In our tests on 28 metals, its plasma frequencies missed the measured ones by 13% in the median and were mostly too high, most of all in the magnets Fe and FeSn, at 1.7 and 2.6 times the measured."}, "notes": ["BoltzTraP2 interpolated the bands from 1106 irreducible k-points. The sums over the Fermi surface are at 300 K, without spin–orbit coupling. The plasma frequency is Drude's, unscreened. All electrons are taken to have one mean free path λ, which isn't calculated. Correlations that make electrons heavier are left out."], "structure": {"cell": {"a": 4.085, "b": 9.048, "c": 11.963}, "sites": [["Zr", "2a", 0, 0, 0], ["Zr", "4i", 0, 0, 0.2956], ["Zn", "2d", 0.5, 0, 0.5], ["Zn", "4h", 0, 0.1847, 0.5], ["Zn", "8l", 0, 0.2804, 0.1413], ["Zn", "8l", 0, 0.3674, 0.3451]], "relaxed_in": "r²SCAN", "starting_structure": "a calculated one from the Alexandria database"}, "values": {"plasma_frequency_eV": 3.11, "rms_fermi_velocity_1e5_m_per_s": 3.5, "resistivity_times_mean_free_path_1e-16_ohm_m2": 19.7, "lowest_plasma_frequency_eV": 2.94, "highest_plasma_frequency_eV": 3.38, "resistivity_times_mean_free_path_along_best_axis_1e-16_ohm_m2": 17.5, "resistivity_times_mean_free_path_along_worst_axis_1e-16_ohm_m2": 21.8}, "ground_state": {"method": "r²SCAN", "program": "dft", "energy_above_hull_meV_per_atom": 14, "magnetic_order": "none"}, "notes_on_the_results": {"notes": ["The plasma frequency is 3.38 eV along a, 3.00 along c and 2.94 along b, with a root mean square of 3.11. On their own k-mesh, these sums have 0.48 states per eV and atom at the Fermi level.", "The resistivity times λ is 17.5 × 10⁻¹⁶ Ω m² along a, 20.4 along b and 21.8 along c, with a harmonic mean of 19.7."]}, "run_times": {"this_property": ["r²SCAN single point with band energies, 7 runs (14 atoms, 288 k-points): from 11 s (bands at 72 k-points) to 49 s (bands at 1,106 k-points) on 16 vCPUs, summing to 3.1 min.", "BoltzTraP2, band interpolation and Boltzmann transport, 4 runs (14 atoms, 7 bands): from 2 s (72 irreducible k-points) to 7 s (1,106 irreducible k-points) on 4 vCPUs (AMD EPYC), summing to 14 s.", "Together these used 51 vCPU-minutes."]}}